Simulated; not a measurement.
{"formula": "Na3P3O9·6H2O", "space_group": "P-1", "property": "electric field gradients and quadrupole couplings", "method": {"name": "r²SCAN+rVV10", "program": "dft", "known_error": "In our tests on 74 crystals, 83 quadrupole couplings of various elements lay typically 10% from the measured ones, and within 25% four times in five, though small ones can be far off."}, "notes": ["The gradients are for atoms at rest. Vzz is the tensor's principal value of largest size. A coupling is the size of eQVzz/h, for the isotope's tabulated quadrupole moment Q (Stone, IAEA, INDC(NDS)-0833, 2021). A site's number counts its element's sites in the structure's order.", "Our tests had no ²H. Where water or a CH₃, NH₃ or NH₄ group turns, a measured coupling is an average, and can be far smaller.", "The remaining notes are on the crystal's structure and ground state.", "A real form can lie above another if it is made at high pressure or temperature. DFT can also misrank two forms, as r²SCAN puts rutile above anatase, and hcp Co above bcc.", "The gap in r²SCAN+rVV10 is typically 20 to 30% too narrow, by our tests."], "caution": "Some of these results are doubtful; see the notes after them.", "values": {"sites": {"Na1": {"Vzz_1e21_V_per_m2": 0.61, "asymmetry": 0.8, "Vzz_axis": "at 78° to its shortest bond (to O)", "isotope": "23Na", "quadrupole_coupling_size_MHz": 1.55, "highest_NQR_line_MHz": 0.851}, "Na2": {"Vzz_1e21_V_per_m2": -0.58, "asymmetry": 0.59, "Vzz_axis": "at 27° to its shortest bond (to O)", "isotope": "23Na", "quadrupole_coupling_size_MHz": 1.46, "highest_NQR_line_MHz": 0.768}, "Na3": {"Vzz_1e21_V_per_m2": -0.46, "asymmetry": 0.78, "Vzz_axis": "at 32° to its shortest bond (to O)", "isotope": "23Na", "quadrupole_coupling_size_MHz": 1.16, "highest_NQR_line_MHz": 0.634}, "H1": {"Vzz_1e21_V_per_m2": 3.8, "asymmetry": 0.12, "isotope": "2H", "quadrupole_coupling_size_MHz": 0.262, "highest_NQR_line_MHz": 0.205}, "H2": {"Vzz_1e21_V_per_m2": 3.58, "asymmetry": 0.12, "isotope": "2H", "quadrupole_coupling_size_MHz": 0.247, "highest_NQR_line_MHz": 0.193}, "H3": {"Vzz_1e21_V_per_m2": 3.71, "asymmetry": 0.12, "isotope": "2H", "quadrupole_coupling_size_MHz": 0.256, "highest_NQR_line_MHz": 0.2}, "H4": {"Vzz_1e21_V_per_m2": 3.6, "asymmetry": 0.12, "isotope": "2H", "quadrupole_coupling_size_MHz": 0.249, "highest_NQR_line_MHz": 0.194}, "H5": {"Vzz_1e21_V_per_m2": 3.54, "asymmetry": 0.12, "isotope": "2H", "quadrupole_coupling_size_MHz": 0.245, "highest_NQR_line_MHz": 0.191}, "H6": {"Vzz_1e21_V_per_m2": 3.49, "asymmetry": 0.13, "isotope": "2H", "quadrupole_coupling_size_MHz": 0.241, "highest_NQR_line_MHz": 0.189}, "H7": {"Vzz_1e21_V_per_m2": 3.43, "asymmetry": 0.13, "isotope": "2H", "quadrupole_coupling_size_MHz": 0.237, "highest_NQR_line_MHz": 0.185}, "H8": {"Vzz_1e21_V_per_m2": 3.56, "asymmetry": 0.12, "isotope": "2H", "quadrupole_coupling_size_MHz": 0.246, "highest_NQR_line_MHz": 0.192}, "H9": {"Vzz_1e21_V_per_m2": 4.17, "asymmetry": 0.11, "isotope": "2H", "quadrupole_coupling_size_MHz": 0.288, "highest_NQR_line_MHz": 0.224}, "H10": {"Vzz_1e21_V_per_m2": 3.35, "asymmetry": 0.12, "isotope": "2H", "quadrupole_coupling_size_MHz": 0.231, "highest_NQR_line_MHz": 0.181}, "H11": {"Vzz_1e21_V_per_m2": 3.66, "asymmetry": 0.11, "isotope": "2H", "quadrupole_coupling_size_MHz": 0.253, "highest_NQR_line_MHz": 0.197}, "H12": {"Vzz_1e21_V_per_m2": 3.58, "asymmetry": 0.11, "isotope": "2H", "quadrupole_coupling_size_MHz": 0.247, "highest_NQR_line_MHz": 0.192}, "P1": {"Vzz_1e21_V_per_m2": -7.54, "asymmetry": 0.78}, "P2": {"Vzz_1e21_V_per_m2": -8.21, "asymmetry": 0.69}, "P3": {"Vzz_1e21_V_per_m2": -8.51, "asymmetry": 0.71}, "O1": {"Vzz_1e21_V_per_m2": 7.68, "asymmetry": 0.05, "isotope": "17O", "quadrupole_coupling_size_MHz": 4.75, "highest_NQR_line_MHz": 1.43}, "O2": {"Vzz_1e21_V_per_m2": -14.0, "asymmetry": 0.77, "isotope": "17O", "quadrupole_coupling_size_MHz": 8.65, "highest_NQR_line_MHz": 2.38}, "O3": {"Vzz_1e21_V_per_m2": 7.99, "asymmetry": 0.04, "isotope": "17O", "quadrupole_coupling_size_MHz": 4.95, "highest_NQR_line_MHz": 1.48}, "O4": {"Vzz_1e21_V_per_m2": -13.8, "asymmetry": 0.84, "isotope": "17O", "quadrupole_coupling_size_MHz": 8.52, "highest_NQR_line_MHz": 2.31}, "O5": {"Vzz_1e21_V_per_m2": -13.7, "asymmetry": 0.81, "isotope": "17O", "quadrupole_coupling_size_MHz": 8.5, "highest_NQR_line_MHz": 2.32}, "O6": {"Vzz_1e21_V_per_m2": 12.5, "asymmetry": 0.59, "isotope": "17O", "quadrupole_coupling_size_MHz": 7.75, "highest_NQR_line_MHz": 2.19}, "O7": {"Vzz_1e21_V_per_m2": 7.88, "asymmetry": 0.29, "isotope": "17O", "quadrupole_coupling_size_MHz": 4.88, "highest_NQR_line_MHz": 1.44}, "O8": {"Vzz_1e21_V_per_m2": -13.8, "asymmetry": 0.86, "isotope": "17O", "quadrupole_coupling_size_MHz": 8.54, "highest_NQR_line_MHz": 2.31}, "O9": {"Vzz_1e21_V_per_m2": 8.07, "asymmetry": 0.2, "isotope": "17O", "quadrupole_coupling_size_MHz": 5.0, "highest_NQR_line_MHz": 1.49}, "O10": {"Vzz_1e21_V_per_m2": 7.79, "asymmetry": 0.33, "isotope": "17O", "quadrupole_coupling_size_MHz": 4.82, "highest_NQR_line_MHz": 1.42}, "O11": {"Vzz_1e21_V_per_m2": 7.79, "asymmetry": 0.16, "isotope": "17O", "quadrupole_coupling_size_MHz": 4.82, "highest_NQR_line_MHz": 1.44}, "O12": {"Vzz_1e21_V_per_m2": -12.7, "asymmetry": 0.87, "isotope": "17O", "quadrupole_coupling_size_MHz": 7.85, "highest_NQR_line_MHz": 2.12}, "O13": {"Vzz_1e21_V_per_m2": 12.1, "asymmetry": 0.65, "isotope": "17O", "quadrupole_coupling_size_MHz": 7.5, "highest_NQR_line_MHz": 2.1}, "O14": {"Vzz_1e21_V_per_m2": -13.0, "asymmetry": 0.85, "isotope": "17O", "quadrupole_coupling_size_MHz": 8.07, "highest_NQR_line_MHz": 2.19}, "O15": {"Vzz_1e21_V_per_m2": 12.6, "asymmetry": 0.59, "isotope": "17O", "quadrupole_coupling_size_MHz": 7.78, "highest_NQR_line_MHz": 2.2}}}, "structure": {"cell": {"a": 7.723, "b": 9.338, "c": 10.631, "alpha": 66.86, "beta": 73.89, "gamma": 88.47}, "sites": [["Na", "2i", 0.1171, 0.4075, 0.4246], ["Na", "2i", 0.1423, 0.5725, 0.0696], ["Na", "2i", 0.1531, 0.7588, 0.699], ["H", "2i", 0.0029, 1.0018, 0.7595], ["H", "2i", 0.0703, 0.0975, 0.514], ["H", "2i", 0.1795, 0.1137, 0.6735], ["H", "2i", 0.1922, 0.7179, 0.2827], ["H", "2i", 0.2029, 0.1514, 0.3631], ["H", "2i", 0.245, 0.909, 0.0695], ["H", "2i", 0.2434, 0.7149, 0.4163], ["H", "2i", 0.37, 0.0823, 0.209], ["H", "2i", 0.3805, 0.7874, 0.0532], ["H", "2i", 0.4187, 0.905, 0.4131], ["H", "2i", 0.5007, 0.7463, 0.4684], ["H", "2i", 0.4921, 0.8177, 0.7668], ["P", "2i", 0.2073, 0.2432, 0.008], ["P", "2i", 0.2379, 0.3883, 0.7064], ["P", "2i", 0.4686, 0.5092, 0.8193], ["O", "2i", 0.0616, 0.3285, 0.0639], ["O", "2i", 0.083, 0.1675, 0.4147], ["O", "2i", 0.0957, 0.4981, 0.7128], ["O", "2i", 0.1208, 0.0139, 0.6908], ["O", "2i", 0.1541, 0.6723, 0.3871], ["O", "2i", 0.1945, 0.2408, 0.8606], ["O", "2i", 0.2282, 0.0797, 0.1018], ["O", "2i", 0.2529, 0.7991, 0.0844], ["O", "2i", 0.2741, 0.3208, 0.5972], ["O", "2i", 0.334, 0.4659, 0.2102], ["O", "2i", 0.3494, 0.6303, 0.8429], ["O", "2i", 0.3891, 0.7966, 0.4842], ["O", "2i", 0.4015, 0.3418, 0.9565], ["O", "2i", 0.4181, 0.0915, 0.2816], ["O", "2i", 0.4284, 0.4647, 0.6971]], "relaxed_in": "r²SCAN+rVV10", "starting_structure": "a calculated one from the Materials Project"}, "ground_state": {"method": "r²SCAN+rVV10", "program": "dft", "energy_above_hull_meV_per_atom": 27, "magnetic_order": "none"}, "notes_on_the_results": {"notes": ["Where the asymmetry is near 1, Vzz's sign and axis say little.", "The remaining notes are on the crystal's structure and ground state.", "Another structure of this formula, one from the Materials Project in space group Pna2_1, lies 24 meV per atom below the crystal."]}, "run_times": {"this_property": ["r²SCAN+rVV10 single point with electric field gradients (66 atoms, 72 k-points): 34 s on 16 vCPUs (AMD EPYC)."]}}